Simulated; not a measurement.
{"formula": "GaAs", "space_group": "P6_3mc", "property": "Seebeck coefficient against doping and temperature", "of": {"carriers": "electrons"}, "method": {"name": "Boltzmann equation at a constant relaxation time, on r²SCAN's bands with spin–orbit coupling", "program": "The DFT code and BoltzTraP2 26.3.1", "known_error": "In our tests on 18 doped crystals with gaps under 1 eV in r²SCAN, it missed 76 measured coefficients by 24 μV/K in the median, and nine in ten by under 100."}, "notes": ["BoltzTraP2 interpolated the bands from 128 k-points that symmetry leaves distinct, and misses further points near the edges by about 2 meV.", "Each mass is that of one parabolic band with as many electrons and the same conductivity or Seebeck coefficient.", "The values without an axis are for grains of all orientations side by side.", "While one sign of carrier conducts, the coefficient depends on how the relaxation time changes with energy, and not on its length. The second set of values has scattering in proportion to the density of states, which in doped crystals missed measurements by more, nearly always falling short, and sometimes had the wrong sign.", "Doping only moves the Fermi level in the static crystal's bands, which is crude at 10²¹ per cm³. Phonon drag and polarons are left out, and whether the crystal can be so doped or so heated isn't calculated."], "caution": "Some of these results are doubtful; see the notes after them.", "values": {"net_doping_per_cm3": [1e+18, 1e+19, 1e+20, 1e+21], "seebeck_coefficient_microvolt_per_K": {"300 K": [-172, -106, -63, null], "600 K": [-338, -199, -131, null], "900 K": [-477, -307, -197, null]}, "seebeck_coefficient_with_scattering_by_density_of_states_microvolt_per_K": {"300 K": [-82, 5, 27, null], "600 K": [-187, -41, 4, null], "900 K": [-283, -109, -17, null]}, "seebeck_coefficient_by_axis_microvolt_per_K": {"a": {"300 K": [-187, -115, -53, null], "600 K": [-354, -204, -118, null], "900 K": [-479, -304, -186, null]}, "c": {"300 K": [-147, -74, -102, null], "600 K": [-301, -181, -173, null], "900 K": [-471, -315, -225, null]}}, "conductivity_over_relaxation_time_1e18_per_ohm_m_s": {"300 K": [0.4, 2.6, 17, null], "600 K": [0.28, 2.3, 16, null], "900 K": [0.21, 1.9, 15, null]}, "conductivity_over_relaxation_time_by_axis_1e18_per_ohm_m_s": {"a": {"300 K": [0.39, 3.0, 21, null], "600 K": [0.3, 2.6, 18, null], "900 K": [0.23, 2.1, 16, null]}, "c": {"300 K": [0.44, 1.8, 11, null], "600 K": [0.24, 1.6, 12, null], "900 K": [0.16, 1.4, 12, null]}}, "undoped_seebeck_coefficient_microvolt_per_K": {"600 K": -590, "900 K": -421}, "undoped_seebeck_coefficient_with_scattering_by_density_of_states_microvolt_per_K": {"600 K": -708, "900 K": -474}, "undoped_seebeck_coefficient_by_axis_microvolt_per_K": {"a": {"600 K": -582, "900 K": -424}, "c": {"600 K": -608, "900 K": -413}}, "undoped_conductivity_over_relaxation_time_1e18_per_ohm_m_s": {"600 K": 0.00058, "900 K": 0.02}, "undoped_conductivity_over_relaxation_time_by_axis_1e18_per_ohm_m_s": {"a": {"600 K": 0.00062, "900 K": 0.022}, "c": {"600 K": 0.0005, "900 K": 0.016}}, "undoped_carriers_of_each_sign_per_cm3": {"600 K": 1700000000000000.0, "900 K": 7.8e+16}, "fermi_level_above_the_conduction_band_bottom_eV": {"300 K": [0.04, 0.15, 0.36, null], "600 K": [-0.03, 0.11, 0.31, null], "900 K": [-0.15, 0.04, 0.26, null]}, "conductivity_mass_in_electron_masses": {"300 K": [0.07, 0.11, 0.16, null], "600 K": [0.1, 0.12, 0.17, null], "900 K": [0.14, 0.15, 0.19, null]}, "seebeck_mass_in_electron_masses": {"300 K": [0.075, 0.18, 0.47, null], "600 K": [0.15, 0.22, 0.55, null], "900 K": [0.3, 0.36, 0.67, null]}, "highest_power_factor_over_relaxation_time_1e10_W_per_m_K2_s": {"300 K": 18, "600 K": 62, "900 K": 120}, "doping_at_that_power_factor_per_cm3": {"300 K": 4e+20, "600 K": 6e+20, "900 K": 7e+20}, "seebeck_coefficient_at_that_power_factor_microvolt_per_K": {"300 K": -60, "600 K": -95, "900 K": -125}, "with_a_coefficient_of_at_least_100_microvolt_per_K": {"highest_power_factor_over_relaxation_time_1e10_W_per_m_K2_s": {"300 K": 3.0, "600 K": 60}, "doping_at_that_power_factor_per_cm3": {"300 K": 1e+19, "600 K": 5e+20}, "seebeck_coefficient_at_that_power_factor_microvolt_per_K": {"300 K": -101, "600 K": -100}}, "gap_of_these_bands_eV": 0.86}, "structure": {"cell": {"a": 3.994, "c": 6.587}, "sites": [["Ga", "2b", "1/3", "2/3", 0], ["As", "2b", "1/3", "2/3", 0.3739]], "relaxed_in": "r²SCAN", "starting_structure": "a calculated one from the Open Quantum Materials Database"}, "ground_state": {"method": "r²SCAN", "program": "dft", "energy_above_hull_meV_per_atom": 11, "magnetic_order": "none"}, "notes_on_the_results": {"notes": ["The bands have a gap of 0.86 eV, against a gap of 0.97 eV without spin–orbit coupling.", "Within 0.3 eV of their bottom, the conduction bands have minima at Γ (one valley).", "The undoped values hang on the gap, and the coefficient above all on the assumption that electrons and holes have the same relaxation time. At 600 and 900 K they hold only for a perfect crystal, since a real one's defects can outnumber so few carriers. At 300 K the gap is too wide for the sums to give them.", "A null Seebeck coefficient at one doping is where the Fermi level would lie over 0.5 eV beyond the gap, which wasn't calculated.", "The highest power factor is sought among the dopings of 10¹⁷ to 10²¹ per cm³ that give the coefficient the carriers' own sign, and leave the Fermi level within 0.5 eV of the gap. At 600 and 900 K it is still rising at one of those limits. At 300 and 600 K its coefficient is under 100 μV/K in size, so the carriers' own conduction of heat would leave a poor thermoelectric.", "The remaining notes are on the crystal's structure and ground state.", "The crystal lies 11 meV per atom above another structure of this formula, a measured one (COD 9008845) in space group F-43m.", "At its size, the gap in r²SCAN is typically 20 to 40% too narrow, by our tests, and can be under half the real one."]}, "run_times": {"this_property": ["r²SCAN+SOC single point with band energies, 4 runs (4 atoms, 320 k-points): from 16 s (bands at 56 k-points) to 32 s (bands at 75 k-points) on 4 vCPUs, summing to 81 s.", "BoltzTraP2, band interpolation and Boltzmann transport (4 atoms, 12 bands, 128 irreducible k-points): 19 s on 4 vCPUs (AMD EPYC).", "BoltzTraP2, band interpolation and search for valleys (4 atoms, 12 bands, 128 irreducible k-points): 25 s on 4 vCPUs (AMD EPYC).", "Together these used 8.3 vCPU-minutes."]}}